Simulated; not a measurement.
{"formula": "Na2SrAg2Sb2", "space_group": "R-3m", "property": "spin–orbit splittings at the band edges", "method": {"name": "r²SCAN with spin–orbit coupling", "program": "dft", "known_error": "In our tests on 11 semiconductors with no atom heavier than tellurium, r²SCAN's split-off energies were typically 5% under the measured ones (in Carrier and Wei, arXiv:cond-mat/0403409), while its gaps are usually too narrow, and its spin splittings have had only one test against measurement (Sakano et al., arXiv:1205.3005)."}, "notes": ["The bands, and so the gap, were made self-consistent with spin–orbit coupling, with no atom moved.", "The crystal has an inversion, which with time reversal keeps every level twofold, so no band's spins are split.", "Coordinates of k are in the reciprocal axes of the conventional cell.", "The remaining notes are on the crystal's structure and ground state.", "With spin–orbit coupling a gap in r²SCAN+rVV10 is usually too narrow, so it needn't be nearer the real one than the gap without."], "caution": "Some of these results are doubtful; see the notes after them.", "values": {"r²SCAN_gap_without_the_coupling_eV": 0.2, "r²SCAN_gap_with_the_coupling_eV": 0.05, "valence_top_at": "zone-boundary point k = (0, 0, 1.5)", "conduction_bottom_at": "zone-boundary point k = (0, 0.5, 1)", "valence_spin_splitting_meV": 0, "valence_spin_splitting_coefficient_α_eV_Å": 0, "conduction_spin_splitting_meV": 0, "conduction_spin_splitting_coefficient_α_eV_Å": 0}, "structure": {"cell": {"a": 4.822, "c": 27.226}, "sites": [["Na", "6c", 0, 0, 0.136], ["Sr", "3a", 0, 0, 0], ["Ag", "6c", 0, 0, 0.4124], ["Sb", "6c", 0, 0, 0.2556]], "relaxed_in": "r²SCAN+rVV10", "starting_structure": "a calculated one from the Alexandria database"}, "ground_state": {"method": "r²SCAN+rVV10", "program": "dft", "energy_above_hull_meV_per_atom": 13, "magnetic_order": "none"}, "notes_on_the_results": {"notes": ["In so narrow a gap the coupling may have inverted the bands, which this calculation doesn't check.", "Without the coupling, neither edge is a threefold level that lies clear of the other bands, so no split-off energy is given.", "The remaining notes are on the crystal's structure and ground state.", "In r²SCAN+rVV10, a gap as narrow as this crystal's is often half the real one, or less."]}, "run_times": {"this_property": ["r²SCAN single point, 2 runs (7 atoms): 6 s (50 k-points) and 7 s (256 k-points) on 4 vCPUs.", "r²SCAN single point with band energies, 3 runs (7 atoms, 196 k-points): from 9 s (bands at 19 k-points) to 16 s (bands at 94 k-points) on 4 vCPUs (Intel Xeon), summing to 36 s.", "r²SCAN+SOC single point with band energies (7 atoms, 100 k-points, with a search for the band edges over many further k-points): 11 s on 16 vCPUs (Intel Xeon).", "Together these used 6.2 vCPU-minutes."]}}